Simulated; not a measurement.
{"formula": "Mg2NbN3", "space_group": "C2/m", "property": "spin–orbit splittings at the band edges", "method": {"name": "r²SCAN with spin–orbit coupling", "program": "dft", "known_error": "In our tests on 11 semiconductors with no atom heavier than tellurium, r²SCAN's split-off energies were typically 5% under the measured ones (in Carrier and Wei, arXiv:cond-mat/0403409), while its gaps are usually too narrow, and its spin splittings have had only one test against measurement (Sakano et al., arXiv:1205.3005)."}, "notes": ["The bands, and so the gap, were made self-consistent with spin–orbit coupling, with no atom moved.", "The crystal has an inversion, which with time reversal keeps every level twofold, so no band's spins are split.", "Coordinates of k are in the reciprocal axes of the conventional cell.", "The remaining notes are on the crystal's structure and ground state.", "The gap in r²SCAN is typically 20 to 30% too narrow, by our tests."], "values": {"r²SCAN_gap_without_the_coupling_eV": 1.19, "r²SCAN_gap_with_the_coupling_eV": 1.18, "valence_top_at": "Γ", "conduction_bottom_at": "zone-boundary point k = (0, 1, 0)", "valence_spin_splitting_meV": 0, "valence_spin_splitting_coefficient_α_eV_Å": 0, "conduction_spin_splitting_meV": 0, "conduction_spin_splitting_coefficient_α_eV_Å": 0}, "structure": {"cell": {"a": 5.356, "b": 9.261, "c": 5.347, "beta": 109.67}, "sites": [["Mg", "2a", 0, 0, 0], ["Mg", "2d", 0, 0.5, 0.5], ["Mg", "4g", 0, 0.3368, 0], ["Nb", "4h", 0, 0.1682, 0.5], ["N", "4i", 0.2322, 0, 0.7388], ["N", "8j", 0.2484, 0.1738, 0.2666]], "relaxed_in": "r²SCAN", "starting_structure": "a calculated one from the Materials Project"}, "ground_state": {"method": "r²SCAN", "program": "dft", "energy_above_hull_meV_per_atom": 17, "magnetic_order": "none"}, "notes_on_the_results": {"notes": ["Without the coupling, the valence edge at Γ has three levels within 170 meV. With it, the second pair of levels there lies 33 meV lower than the first, and the third 186 meV lower. The closest fit to one threefold level has a split-off energy of 51 meV. That doesn't count as a value, since unrelated levels can fit an energy so far under their spread by chance.", "Without the coupling, the conduction edge isn't a threefold level that lies clear of the other bands, so it gets no split-off energy.", "The remaining notes are on the crystal's structure and ground state.", "The crystal lies 17 meV per atom above another structure of this formula, one from the Materials Project in space group C2/c."]}, "run_times": {"this_property": ["r²SCAN+SOC single point with band energies (12 atoms, 80 k-points, with a search for the band edges over many further k-points): 9 s on 16 vCPUs (AMD EPYC)."]}}